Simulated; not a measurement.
{"material": "Al0.83Sc0.17N with Lu on 16.7% of the cation sites, stress-free", "series": ["Wurtzites with 8 Lu on cation sites, in a cell of 48 formula units, stress-free: the host changes", "Al0.83Sc0.17N with 8 X on cation sites, in a cell of 48 formula units, stress-free: the element X changes", "Al0.83Sc0.17N with n Lu on cation sites, in a cell of 48 formula units, stress-free: the number n changes"], "method": "Plane-wave PAW DFT in our DFT code, with static nuclei, in a neutral periodic cell of 48 formula units, Al32Sc8Lu8N48. Structures were searched with the learned potential PET-MAD, which also proposed the steps, and relaxed on r²SCAN+rVV10's forces at the k-point (¼, ¼, ¼). Values in r²SCAN, PBEsol and LDA are each relaxed again in that functional, on its own lattice, and HSE06's are single points on the r²SCAN+rVV10 structures. Energies, gaps and charges are taken on four k-points that include Γ, after a search for lower electronic states, which also tries spin in the main method, and in the others if the gap is narrow. A gap is between the last filled and the first empty level there, a defect's included. The smooth cutoff is centred at 570 eV, or 510 eV in HSE06. The cell's size and c/a are free, and it keeps its hexagonal shape. The cations are in one fixed quasi-random arrangement. Coordinations are Hoppe's effective ones, with their weighted bond lengths. The dopants' and vacancies' sites aren't searched again in the reversed state, so it can differ in energy. Uniform reversal is a climbing elastic band on which the columns of atoms along c are held in step. The atoms are otherwise free. A barrier is its top over the starting state. That top wasn't tested for a second unstable direction, so a lower way may lie beside it. The polarisation is half the charge that a reversal moves along c, by Berry phases. Those phases, and the images' and the reversed state's energies, are at (¼, ¼, ¼). The steepest slope is the field along c at which the band's own path would run downhill throughout. Nothing is relaxed in a field, so it only estimates the intrinsic coercive field. Real films switch by nuclei and moving walls, at lower fields. The free path holds no atoms, and its barrier depends on the cell's size. It was searched with PET-MAD, on which its way between the saddles rests. The other methods have only the saddle that is highest in the main one.", "known_errors": ["The checks against measurements give mean differences, for r²SCAN+rVV10 unless another method is named. Our marks were set beforehand. A value's is in brackets, and changes between compositions or stresses have to be within 50% of their size, with 80% going the right way.", "The polarisation, against the remanent one of AlScN, AlBN, AlYN, AlGdN, GaScN and ZnMgO films: 7% off on 15 values (mark 10%); the changes are 37% off; 6 of 6 go the right way. This met our marks.", "The steepest slope of a uniform reversal's energy against its polarisation, in stress-free cells, against alloy films' coercive fields: 4.0 times as large on 9 values (mark 50%). This missed our marks. In clamped AlScN it's 6 times. Films switch by nuclei and moving walls.", "That slope's relative changes, against those of coercive fields: the changes are 39% off; 12 of 14 go the right way. This met our marks.", "Barriers have no measured values. Other dopants weren't checked, nor the effects of vacancies.", "VASP's r²SCAN+rVV10 differs by 1% on 6 barriers (of 228 meV per formula unit on average).", "In undoped crystals, on 24 barriers (of 409 meV per formula unit on average), the differences from the RPA are 3% for r²SCAN+rVV10, 4% for r²SCAN, 8% for PBEsol, 4% for LDA and 2% for HSE06.", "The free path is searched twice, the second time harder, and the lower sound one is kept. ", "Our DFT code warns that the Berry phases' mesh is coarse, but 2×2×4 k-points changed 7 polarisations by 0.2% at most.", "Another quasi-random arrangement of the dopants changed 12 uniform barriers by 4% on average, and 19 meV per formula unit at most."], "starting_state": {"r²SCAN+rVV10": {"a_A": 3.288, "c_A": 5.054, "c_over_a": 1.537, "mean_u": 0.3936, "least_and_most_buckling_of_a_column_A": [0.31, 0.66], "volume_per_cation_site_A3": 23.65, "by_element": {"Al": {"coordination": 4.0, "bond_A": 1.911, "bader_charge_e": 2.49}, "Lu": {"coordination": 4.0, "bond_A": 2.153, "bader_charge_e": 1.92}, "Sc": {"coordination": 4.0, "bond_A": 2.085, "bader_charge_e": 1.89}, "N": {"coordination": 3.7, "bond_A": 1.953, "bader_charge_e": -2.29}}}, "gap_eV": {"r²SCAN+rVV10": 3.75, "HSE06": 4.55}}, "uniform_reversal": {"by the layered hexagonal structure": {"motion": "Each buckled layer flattens, and buckles the other way.", "barrier_meV_per_formula_unit": {"r²SCAN+rVV10": 126.2, "r²SCAN": 136.5, "PBEsol": 90.1, "LDA": 84.4, "HSE06": 126.6}, "polarisation_uC_per_cm2": {"r²SCAN+rVV10": 109.6, "r²SCAN": 109.9, "PBEsol": 108.2, "LDA": 109.1}, "steepest_slope_as_a_field_there_and_back_MV_per_cm": {"r²SCAN+rVV10": [16.4, 17.9], "r²SCAN": [17.4, 19.0], "PBEsol": [12.6, 14.0], "LDA": [12.3, 13.6]}, "reversed_state's_energy_meV_per_formula_unit": {"r²SCAN+rVV10": -7.0, "r²SCAN": -6.9, "PBEsol": -6.3, "LDA": -6.4}, "r²SCAN+rVV10": {"anions'_mean_travel_against_the_cations_A": 1.078, "effective_charge_of_an_anion_over_that_travel_e": -3.0, "images": {"charge_switched_uC_per_cm2": [0.0, 7.1, 16.4, 29.1, 47.7, 74.4, 112.3, 146.9, 172.6, 190.7, 203.3, 212.4, 219.2], "energy_meV_per_formula_unit": [0.0, 7.8, 28.3, 58.7, 93.8, 119.4, 125.3, 119.4, 93.0, 56.0, 23.3, 1.3, -7.0], "largest_force_left_eV_per_A": 0.03}}, "top": {"r²SCAN+rVV10": {"a_A": 3.455, "c_A": 4.369, "c_over_a": 1.264, "mean_u": 0.5025, "least_and_most_buckling_of_a_column_A": [-0.02, 0.01], "volume_per_cation_site_A3": 22.58, "by_element": {"Al": {"coordination": 4.4, "bond_A": 1.976, "bader_charge_e": 2.5}, "Lu": {"coordination": 4.8, "bond_A": 2.184, "bader_charge_e": 1.92}, "Sc": {"coordination": 4.8, "bond_A": 2.111, "bader_charge_e": 1.89}, "N": {"coordination": 4.3, "bond_A": 2.021, "bader_charge_e": -2.3}}}, "gap_eV": {"r²SCAN+rVV10": 1.97, "HSE06": 2.8}}}}, "lowest_free_path_found": {"search": "PET-MAD relaxed 10 paths, towards 1 reversed state. The one that was kept, by its r²SCAN+rVV10 top, began as the route by the layered hexagonal structure, taken by single columns. It has 18 high summits in PET-MAD, of which r²SCAN+rVV10 refined 2.", "barrier_meV_per_formula_unit": {"r²SCAN+rVV10": 59.8, "r²SCAN": 56.6, "PBEsol": 57.5, "LDA": 60.3, "HSE06": 53.2}, "r²SCAN+rVV10": {"barrier_eV_per_cell": 2.87, "barrier_over_the_lowest_uniform_one": 0.47, "columns_at_the_top": {"under a fifth of the way": 13, "on their way": 1, "over four fifths of the way": 10}}, "top": {"r²SCAN+rVV10": {"a_A": 3.304, "c_A": 5.075, "c_over_a": 1.536, "mean_u": 0.4862, "least_and_most_buckling_of_a_column_A": [-0.66, 0.67], "volume_per_cation_site_A3": 23.98, "by_element": {"Al": {"coordination": 3.9, "bond_A": 1.905, "bader_charge_e": 2.49}, "Lu": {"coordination": 4.1, "bond_A": 2.164, "bader_charge_e": 1.94}, "Sc": {"coordination": 4.0, "bond_A": 2.088, "bader_charge_e": 1.89}, "N": {"coordination": 3.6, "bond_A": 1.949, "bader_charge_e": -2.3}}}, "gap_eV": {"r²SCAN+rVV10": 3.16, "HSE06": 3.9}}}, "changes": {"from": "AlN with Sc on 16.7% of the cation sites, stress-free", "the barrier to uniform reversal by the layered hexagonal structure, in meV per formula unit": {"r²SCAN+rVV10": -23.2, "r²SCAN": -22.2, "PBEsol": -25.9, "LDA": -27.3, "HSE06": -20.3, "methods_agree_on_the_sign": "yes"}, "the barrier on the lowest free path found, in meV per formula unit": {"r²SCAN+rVV10": -17.0, "r²SCAN": -17.4, "PBEsol": -16.3, "LDA": -16.1, "HSE06": -20.5, "methods_agree_on_the_sign": "yes"}, "the polarisation that reverses by the layered hexagonal structure, in μC/cm²": {"r²SCAN+rVV10": -13.8, "r²SCAN": -13.6, "PBEsol": -14.1, "LDA": -14.7, "methods_agree_on_the_sign": "yes"}}, "r²SCAN+rVV10_structure_at_the_top_by_the_layered_hexagonal_structure": {"cell_A": [[10.365, 0.0, 0.0], [0.0, 11.968, 0.0], [0.0, 0.0, 8.737]], "fractional_positions": {"Al": "0.0045 0.0002 0.9749; 0.1684 0.2406 0.9762; 0.0000 0.1595 0.2133; 0.1708 0.4096 0.2161; 0.0006 0.0009 0.4711; 0.0003 0.1557 0.7320; 0.0059 0.4996 0.9784; 0.1648 0.7604 0.9679; 0.1654 0.9257 0.2163; 0.0066 0.5036 0.4676; 0.1649 0.7593 0.4773; 0.0035 0.6763 0.7304; 0.1617 0.9230 0.7295; 0.3278 0.9999 0.9734; 0.4973 0.2443 0.9776; 0.3384 0.1632 0.2119; 0.4947 0.4051 0.2223; 0.5069 0.2466 0.4664; 0.3374 0.1576 0.7333; 0.3323 0.4965 0.9779; 0.4920 0.7593 0.9746; 0.4942 0.9232 0.2139; 0.4901 0.7531 0.4706; 0.4941 0.9229 0.7320; 0.8406 0.2431 0.9756; 0.6678 0.1693 0.2135; 0.8360 0.2419 0.4695; 0.6687 0.1653 0.7327; 0.8352 0.7596 0.9725; 0.8375 0.9257 0.2147; 0.6607 0.4929 0.4660; 0.8412 0.9242 0.7322", "Lu": "0.1686 0.2410 0.4687; 0.1653 0.4131 0.7309; 0.0047 0.6716 0.2157; 0.6657 0.0067 0.4731; 0.8417 0.4094 0.7189; 0.6638 0.4944 0.9793; 0.8356 0.7544 0.4764; 0.6609 0.6726 0.7247", "Sc": "0.3314 0.9961 0.4730; 0.4964 0.4018 0.7204; 0.3291 0.6728 0.2174; 0.3350 0.5023 0.4650; 0.3257 0.6750 0.7263; 0.6659 0.0017 0.9737; 0.8415 0.4060 0.2259; 0.6572 0.6734 0.2225", "N": "0.0026 0.0009 0.2173; 0.1692 0.2424 0.2099; 0.9874 0.1563 0.4709; 0.1595 0.4201 0.4640; 0.0018 0.9999 0.7314; 0.1678 0.2275 0.7372; 0.0022 0.1620 0.9778; 0.1688 0.4120 0.9839; 0.0157 0.4924 0.2186; 0.1709 0.7717 0.2174; 0.0167 0.6637 0.4832; 0.1530 0.9169 0.4753; 0.0031 0.5203 0.7305; 0.1550 0.7657 0.7316; 0.0009 0.6706 0.9660; 0.1660 0.9223 0.9730; 0.3303 0.0029 0.2160; 0.5010 0.2432 0.2156; 0.3555 0.1656 0.4717; 0.5046 0.4046 0.4653; 0.3295 0.9986 0.7322; 0.5007 0.2288 0.7316; 0.3351 0.1619 0.9768; 0.4828 0.4038 0.9803; 0.3345 0.4896 0.2179; 0.4930 0.7670 0.2159; 0.3269 0.6806 0.4732; 0.4957 0.9060 0.4731; 0.3388 0.5031 0.7284; 0.4895 0.7688 0.7321; 0.3283 0.6673 0.9743; 0.4860 0.9188 0.9757; 0.6643 0.0046 0.2176; 0.8370 0.2326 0.2200; 0.6700 0.1859 0.4725; 0.8422 0.4144 0.4676; 0.6663 0.0004 0.7308; 0.8380 0.2274 0.7283; 0.6692 0.1789 0.9759; 0.8522 0.4057 0.9783; 0.6567 0.4898 0.2321; 0.8273 0.7674 0.2147; 0.6443 0.6597 0.4682; 0.8471 0.9281 0.4743; 0.6621 0.4925 0.7146; 0.8452 0.7641 0.7359; 0.6624 0.6816 0.9776; 0.8457 0.9198 0.9755"}}, "run_times": ["one route's r²SCAN+rVV10 relaxations and elastic bands in our DFT code, with starts and steps from PET-MAD (96 atoms): 778 s on 8 vCPUs (AMD EPYC).", "a search for paths with PET-MAD, and its r²SCAN+rVV10 saddles in our DFT code, 2 runs (96 atoms): 2,190 to 5,170 s each on 16 vCPUs (AMD EPYC).", "r²SCAN+rVV10 single points in our DFT code, with a search for lower electronic states and Bader charges (96 atoms): 355 s on 16 vCPUs (AMD EPYC).", "the phases, bands and saddle relaxed again in r²SCAN, in our DFT code, with steps from PET-MAD (96 atoms): 633 s on 8 vCPUs (AMD EPYC).", "r²SCAN single points in our DFT code, with a search for lower electronic states (96 atoms): 232 s on 16 vCPUs (AMD EPYC).", "the phases, bands and saddle relaxed again in PBEsol, in our DFT code, with steps from PET-MAD (96 atoms): 439 s on 8 vCPUs (AMD EPYC).", "PBEsol single points in our DFT code, with a search for lower electronic states (96 atoms): 56 s on 16 vCPUs (AMD EPYC).", "the phases, bands and saddle relaxed again in LDA, in our DFT code, with steps from PET-MAD (96 atoms): 561 s on 8 vCPUs (AMD EPYC).", "LDA single points in our DFT code, with a search for lower electronic states (96 atoms): 65 s on 16 vCPUs (AMD EPYC).", "HSE06 single points in our DFT code, with a search for lower electronic states (96 atoms): 52 s on one H200.", "r²SCAN+rVV10 single points in our DFT code, with a search for lower electronic states and Berry phases (96 atoms): 337 s on 16 vCPUs (AMD EPYC).", "r²SCAN single points in our DFT code, with a search for lower electronic states and Berry phases (96 atoms): 328 s on 16 vCPUs (AMD EPYC).", "PBEsol single points in our DFT code, with a search for lower electronic states and Berry phases (96 atoms): 83 s on 16 vCPUs (AMD EPYC).", "LDA single points in our DFT code, with a search for lower electronic states and Berry phases (96 atoms): 67 s on 16 vCPUs (AMD EPYC)."]}